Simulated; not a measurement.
{"formula": "HgIn4Se3", "space_group": "Pmn2_1", "property": "orbital make-up of the electronic states", "method": {"name": "r²SCAN+rVV10, with Löwdin's projections of the states", "program": "our DFT code", "known_error": "In our tests on 61 crystals, our DFT code and VASP agreed within 0.05 eV on a centre and 1 point on a share nine times in ten, but another choice of orbitals often changes a share by 10 to 60% of itself, and typically moves a centre by 0.1 eV, or by 0.3 for an early metal's d and 0.7 for a metal's p."}, "notes": ["Our DFT code projects the states on free atoms' orbitals, made orthogonal by Löwdin's method, and our own script averages over energy, so counts and shares are approximate.", "A shell's centre is the mean energy of the middle 80% of its filled states, over all its element's atoms, and its marks are the means around their 10% and 90% points. Its count includes its share of the bonds, so a formally empty shell has one too.", "Energies are from the Fermi level, and states are counted down to −17 eV. A shell may have gaps between its marks, so its centre is a mean and needn't be a level. Weight in a distant band can pull a mark far out, and the centre too.", "Densities of states are of both spins, and are converged to about 5%, except beside narrow peaks and in dips. Those at the Fermi level are averaged over about 0.1 eV, so beside a steep edge they take in its tail.", "The rest of the states lies in shells that aren't named, such as most elements' outer s, or in no orbital, as between the atoms. Most metals' empty p shells aren't projected on, so their neighbours' counts and shares take in part of that weight.", "These states are calculated without spin–orbit coupling, which would split Hg 5d, In 5p and Se 4p."], "caution": "The crystal's structure or ground state is in some doubt; see the notes after the results.", "structure": {"cell": {"a": 9.119, "b": 8.086, "c": 6.993}, "sites": [["Hg", "2a", 0, 0.1376, 0], ["In", "2a", 0, 0.1514, 0.3995], ["In", "2a", 0, 0.8123, 0.9305], ["In", "4b", 0.2366, 0.3299, 0.9349], ["Se", "2a", 0, 0.7909, 0.5424], ["Se", "4b", 0.2468, 0.6503, 0.0407]], "relaxed_in": "r²SCAN+rVV10", "starting_structure": "a calculated one from the Alexandria database"}, "values": {"filled_shells": {"Hg 5d": {"electrons_per_atom": 9.9, "centre_eV": -7.53, "lower_mark_eV": -7.8, "upper_mark_eV": -7.0}, "In 5s": {"electrons_per_atom": 1.5, "centre_eV": -4.7, "lower_mark_eV": -8.5, "upper_mark_eV": -0.8}, "In 5p": {"electrons_per_atom": 1.5, "centre_eV": null, "lower_mark_eV": null, "upper_mark_eV": -0.8}, "Se 4p": {"electrons_per_atom": 4.5, "centre_eV": -3.47, "lower_mark_eV": -5.9, "upper_mark_eV": -1.3}}, "states_at_the_fermi_level_per_eV_per_atom": 0.013, "mean_states_per_eV_per_atom_in_ranges_from_the_fermi_level": {"−1.5 to 0 eV": 0.41, "−0.3 to 0 eV": 0.068, "0 to 0.3 eV": 0.009, "0 to 1.5 eV": 0.21}, "shares_at_the_fermi_level_percent": {"In 5p": 37, "Se 4p": 32, "In 5s": 22, "Hg 5d": 1, "the rest": 8}, "states_at_the_fermi_level_per_eV_per_atom_of_its_element": {"Hg 5d": 0.001, "In 5s": 0.006, "In 5p": 0.01, "Se 4p": 0.011}}, "ground_state": {"method": "r²SCAN+rVV10", "program": "our DFT code", "energy_above_hull_meV_per_atom": 124, "magnetic_order": "none"}, "notes_on_the_results": {"notes": ["Part of In 5p lies far down, among the s bands, which pull its lower mark down to −12.1 eV, and can pull its centre too, which comes out at −3.97 eV, so neither is given as a value.", "Within 1.5 eV of the Fermi level the density of states, per eV and atom and averaged over about 0.1 eV, is highest (1.14) at −0.80 eV. It stays above half of that from −0.97 to −0.63 eV. Within 1.5 eV of the Fermi level it is lowest (0.006) at +0.10 eV.", "The remaining notes are on the crystal's structure and ground state.", "The ground state's bands, in r²SCAN+rVV10, touch or overlap only slightly, and that functional can close a real gap."]}, "run_times": {"this_property": ["Our DFT code, r²SCAN+rVV10 single point with density of states (16 atoms, 100 k-points, 640-point k-mesh for the density of states): 2.6 min on 16 vCPUs (AMD EPYC)."]}}